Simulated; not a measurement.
{"formula": "YOF", "space_group": "R-3m", "property": "a dopant's or impurity's charge states, levels and formation energy", "of": {"defect": "C on O's site"}, "series": ["Guests on O's site in YOF (R-3m)", "C on O's site in different crystals"], "results": {"r²SCAN": {"method": {"name": "r²SCAN supercell at one k-point, searched from several starting structures in PBEsol, corrected for its size, and set against HSE06's band edges, with the energies of the states that are stable or nearly so from a larger supercell of 132 atoms", "program": "VASP 6.6.1 for the supercells and the alignment of the band edges, and our DFT code for the host's permittivities, gap in HSE06 and competing phases, with our own scripts for the search, the relaxations and the size correction", "known_error": "As it's run here, against 16 measured levels of s and p elements on a site (12 in Si or Ge), this method was 0.09 eV off on average, or 7% of the gap (34% at worst), where guessing mid-gap is 31% off. That passed our mark. It gave no value for 2 more. The tests of the method as it's run here weren't blind: the calculation, and our rules for which values count, were refined after results on those cases had been seen, though nothing was fitted to them. Formation energies were checked only for 8 interstitial 3d metals in Si, and were 0.43 eV (16%) from measured ones on average, and mostly too low.", "formation_energies": "They are VASP's, all lowered by 0.13 eV, which is our DFT code's difference from it on single points at a charge of +1, each with its own elements. That is because VASP's PAW files here are lighter. At a charge of +6 the shifted energy still lies about 0.34 eV above our DFT code's."}, "values": {"host_band_gap_in_HSE06_eV": 6.64, "stable_charges": [6, 4, 2, 1, 0, -1, -2], "transition_levels": [{"charges": "+6/+4", "above_valence_band_eV": 1.97, "below_conduction_band_eV": 4.67}, {"charges": "+4/+2", "above_valence_band_eV": 2.65, "below_conduction_band_eV": 3.99}, {"charges": "+2/+1", "above_valence_band_eV": 3.23, "below_conduction_band_eV": 3.41}, {"charges": "+1/0", "above_valence_band_eV": 3.44, "below_conduction_band_eV": 3.2}, {"charges": "0/-1", "above_valence_band_eV": 3.56, "below_conduction_band_eV": 3.08}, {"charges": "-1/-2", "above_valence_band_eV": 4.29, "below_conduction_band_eV": 2.35}], "formation_energy_with_fermi_level_at_valence_band_top_eV": {"+6": -12.0, "+5": -9.54, "+4": -8.07, "+3": -5.26, "+2": -2.78, "+1": 0.45, "0": 3.89, "-1": 7.45, "-2": 11.74}, "formation_energy_with_fermi_level_in_mid_gap_eV": 3.77, "growth_for_these_energies": {"favours_the_defect": "most", "chemical_potentials_from_elements_at_0_K_eV": {"C": -0.14, "O": -5.94}, "in_equilibrium_with": ["solid Y₄C₇ from the Materials Project", "solid Y₂CF₂ (structure by analogy)", "solid Y₃O₂F₅ (structure by analogy)"]}, "unpaired_electrons": {"+6": 0, "+4": 0, "+2": 2, "+1": 1, "0": 2, "-1": 1, "-2": 0}, "capture_of_a_carrier": {"charge_before": 2, "captures": "electron", "zero_phonon_line_eV": 3.41, "relaxation_energy_eV": 1.35, "mean_phonon_energy_meV": 67, "huang_rhys_factor": 20.1, "classical_barrier_to_nonradiative_capture_eV": 0.78, "emission_peak_if_radiative_eV": 2.05, "emission_width_at_300_K_eV": 0.77}}, "bader_charges": {"method": "Bader's partition of r²SCAN's density in our DFT code, on VASP's structures and spins, in units of e. They are usually much smaller than formal charges.", "by_the_cell's_charge": {"+6": {"guest": 2.28, "atom_that_it_replaces": -1.44, "nearest_neighbours": [{"element": "O", "count": 3, "mean_charge": -1.29, "in_the_perfect_crystal": -1.44}]}, "+4": {"guest": 1.06, "atom_that_it_replaces": -1.44, "nearest_neighbours": [{"element": "O", "count": 2, "in_the_perfect_crystal": -1.44}]}, "+2": {"guest": -0.16, "atom_that_it_replaces": -1.44, "nearest_neighbours": [{"element": "O", "count": 1, "in_the_perfect_crystal": -1.44}]}, "+1": {"guest": -0.73, "atom_that_it_replaces": -1.44, "nearest_neighbours": [{"element": "O", "count": 1, "mean_charge": -1.24, "in_the_perfect_crystal": -1.44}]}, "0": {"guest": -1.27, "atom_that_it_replaces": -1.44, "nearest_neighbours": [{"element": "Y", "count": 4, "mean_charge": 2.24, "in_the_perfect_crystal": 2.29}, {"element": "O", "count": 2, "mean_charge": -1.43, "in_the_perfect_crystal": -1.44}, {"element": "F", "count": 3, "mean_charge": -0.85, "in_the_perfect_crystal": -0.85}]}, "−1": {"guest": -1.71, "atom_that_it_replaces": -1.44, "nearest_neighbours": [{"element": "Y", "count": 4, "mean_charge": 2.18, "in_the_perfect_crystal": 2.29}]}, "−2": {"guest": -2.1, "atom_that_it_replaces": -1.44, "nearest_neighbours": [{"element": "Y", "count": 4, "mean_charge": 2.11, "in_the_perfect_crystal": 2.29}]}}}, "second_code": {"method": "Our DFT code repeated the stable states in r²SCAN as single points on VASP's structures and spins, with its own PAW files and its own energies of the elements. It then searched each for a lower electronic state, with the spin free and the atoms held. The structures, the band edges, any change in a larger supercell and any hydrogen-like estimate are taken from the first calculation, so those aren't checked.", "levels_above_valence_band": {"(+6/+4)": {"VASP_eV": 1.97, "dft_eV": 2.05}, "(+4/+2)": {"VASP_eV": 2.65, "dft_eV": 2.71, "difference_as_percent_of_the_gap": 1.0}, "(+2/+1)": {"VASP_eV": 3.23, "dft_eV": 3.27, "difference_as_percent_of_the_gap": 0.5}, "(+1/0)": {"VASP_eV": 3.44, "dft_eV": 3.5, "difference_as_percent_of_the_gap": 0.9}, "(0/−1)": {"VASP_eV": 3.56, "dft_eV": 3.55, "difference_as_percent_of_the_gap": -0.1}, "(−1/−2)": {"VASP_eV": 4.29, "dft_eV": 4.26, "difference_as_percent_of_the_gap": -0.4}}, "formation_energy_from_the_elements_in_mid_gap": {"VASP_eV": 9.71, "dft_eV": 9.58, "difference_as_percent": -1.4}, "search_by_charge": {"+6": "It found no state more than 0.05 eV lower.", "+4": "It found no state more than 0.05 eV lower.", "+2": "It found no state more than 0.05 eV lower.", "+1": "It found no state more than 0.05 eV lower.", "0": "It found no state more than 0.05 eV lower.", "−1": "It found no state more than 0.05 eV lower.", "−2": "It found no state more than 0.05 eV lower."}}, "g0w0": {"method": "Our DFT code ran G₀W₀ from r²SCAN, without spin–orbit coupling, on the host's own cell, with a k-mesh of 8×8×4, and on the defect's closed shells, with the supercell's 66 sites and one k-point. A closed shell's quasiparticle gives the level with the atoms held, and our own code corrects that for the cell's size, taking its charge as a point. VASP's energy of the relaxation that follows is added where an electron leaves, and subtracted where one arrives. A level that takes several electrons at once is the mean of its steps. These levels weren't converged in the cell's size or checked against measurements, and a d or f level can depend strongly on the functional from which G₀W₀ starts.", "host's_gap_eV": 7.62, "levels": {"(+6/+4)": {"r²SCAN's_level_as_percent_of_HSE06's_gap": 30, "no_value_in_G₀W₀": "Some of the charge went to a band."}, "(−1/−2)": {"r²SCAN's_level_as_percent_of_HSE06's_gap": 65, "G₀W₀'s_level_above_its_valence_band_eV": 4.79, "as_percent_of_its_gap": 63, "steps": [{"from_charge": -2, "to_charge": -1, "G₀W₀'s_level_with_the_atoms_held_eV": 3.81, "r²SCAN's_relaxation_energy_eV": 1.0, "change_in_a_larger_supercell_eV": -0.02}]}}}}, "HSE06": {"method": {"name": "HSE06 supercell at one k-point, with the atoms relaxed from where r²SCAN left them after a search in PBEsol, and corrected for its size, with r²SCAN's changes of energy in a larger supercell of 132 atoms", "program": "Our DFT code, after the semilocal runs in VASP 6.6.1, with our own scripts for the search, the relaxations and the size correction", "known_error": "As it's run here, against 18 measured levels of s and p elements on a site (13 in Si or Ge), this method was 0.08 eV off on average, or 9% of the gap (36% at worst), and mostly too high, where guessing mid-gap is 32% off. That passed our mark. The tests of the method as it's run here weren't blind: the calculation, and our rules for which values count, were refined after results on those cases had been seen, though nothing was fitted to them."}, "values": {"host_band_gap_eV": 6.64, "stable_charges": [6, 4, 2, 1, -1, -2], "further_charges_may_be_stable": true, "transition_levels": [{"charges": "+6/+4", "above_valence_band_eV": 2.24, "below_conduction_band_eV": 4.4}, {"charges": "+4/+2", "above_valence_band_eV": 2.91, "below_conduction_band_eV": 3.73}, {"charges": "+2/+1", "above_valence_band_eV": 3.33, "below_conduction_band_eV": 3.31}, {"charges": "+1/-1", "above_valence_band_eV": 3.68, "below_conduction_band_eV": 2.96}, {"charges": "-1/-2", "above_valence_band_eV": 4.27, "below_conduction_band_eV": 2.37}], "capture_of_a_carrier": {"charge_before": 1, "captures": "hole", "zero_phonon_line_eV": 3.33, "relaxation_energy_eV": 1.38, "mean_phonon_energy_meV": 72, "huang_rhys_factor": 19.3, "classical_barrier_to_nonradiative_capture_eV": 0.68, "emission_peak_if_radiative_eV": 1.94, "emission_width_at_300_K_eV": 0.79}}}, "DD-RSH-CAM": {"method": {"name": "DD-RSH-CAM supercell at one k-point, with the atoms relaxed from where r²SCAN left them after a search in PBEsol, and corrected for its size, with r²SCAN's changes of energy in a larger supercell of 132 atoms", "program": "Our DFT code, after the semilocal runs in VASP 6.6.1, with our own scripts for the search, the relaxations and the size correction", "known_error": "As it's run here, against 16 measured levels of s and p elements on a site (13 in Si or Ge), this method was 0.10 eV off on average, or 10% of the gap (42% at worst), and mostly too high, where guessing mid-gap is 31% off. That passed our mark. It gave no value for 2 more. The tests of the method as it's run here weren't blind: the calculation, and our rules for which values count, were refined after results on those cases had been seen, though nothing was fitted to them."}, "values": {"stable_charges": null, "transition_levels": null}}}, "formation_energy_from_the_elements_in_mid_gap": {"about": "The guest comes from its element at 0 K, and any atom that it replaces returns to its own, so no compound limits their chemical potentials. The Fermi level is in the middle of HSE06's gap, and each method has its own lowest charge there. The elements have r²SCAN's structures and magnetic orders in each method, but for weak moments and moves worth under 0.05 eV, and any change that r²SCAN found in a larger supercell is added in each. Unless it's noted otherwise, the r²SCAN and rev-vdW-DF2 values are VASP's, shifted by our DFT code's difference from it on single points in r²SCAN. The HSE06 value comes from the same code and supercells as its levels, with no dispersion forces. The rev-vdW-DF2 value comes from single points in VASP on r²SCAN's structures and spins, at each charge within 0.5 eV of the lowest in r²SCAN. HSE06's and rev-vdW-DF2's formation energies haven't been checked against measurements. The charge in mid-gap is +1 in r²SCAN, +2 in HSE06, +1 in rev-vdW-DF2.", "r²SCAN": {"program": "VASP, shifted towards our DFT code", "charge": 1, "energy_eV": 9.58}, "HSE06": {"program": "our DFT code", "charge": 2, "energy_eV": 9.27, "by_charge_with_fermi_level_at_valence_band_top_eV": {"+6": -7.66, "+4": -3.19, "+2": 2.63, "+1": 5.96, "−1": 13.32, "−2": 17.59}}, "rev-vdW-DF2": {"program": "VASP, shifted towards our DFT code", "charge": 1, "energy_eV": 9.58}, "agreement": {"on_the_sign": "they agree", "spread_eV": 0.31, "spread_as_percent_of_the_mean_size": 3}}, "explaining_quantities": {"about": "These are for the first supercell, and the charges that came out stable, except those whose energy is only an estimate. Each functional relaxes from the last one's structure, and stops once it's predicted to gain under 8 meV more (16 in r²SCAN, after its first step), so distances may be a few hundredths of an Å off its own minimum, or still the last one's. One k-point can split bonds that should be equal, by as much as 6% for a soft centre in a narrow gap, and so a splitting of that size doesn't show a real distortion. A guest's move off its site may be false too. Orbitals are Kohn–Sham ones at the supercell's one k-point, which misses the band edges, and count from that functional's own valence-band top with no correction for the cell's charge, so they aren't transition levels. The nearest atoms needn't all be bonded.", "host_band_edges_on_r²SCAN's_structure_with_the_mean_potentials_aligned": {"r²SCAN": {"valence_band_top_eV": 0.0, "conduction_band_bottom_eV": 5.5}, "HSE06": {"valence_band_top_eV": -0.74, "conduction_band_bottom_eV": 5.89}}, "host_static_permittivity_in_r²SCAN_principal_values": [11.8, 12.6, 12.6], "r²SCAN": {"moments_and_shares": "within VASP's atomic spheres", "nearest_atoms_of_the_replaced_atom_Å": {"Y": [2.26, 2.26, 2.26, 2.27], "F": [2.72, 2.72, 2.72], "O": [2.78, 2.78, 2.78]}, "by_charge": {"+6": {"nearest_atoms_Å": {"O": [1.29, 3.2, 3.35], "Y": [2.51, 2.66, 2.79], "F": [2.54, 2.84]}, "guest_off_its_site_Å": 1.95, "largest_move_of_a_host_atom_Å": 2.07, "the_cell's_moment_μB": 0, "highest_filled_orbital": {"eV": -0.07, "percent_on_the_guest": 0}, "lowest_empty_orbital": {"eV": 3.97, "percent_on_the_guest": 32}}, "+4": {"nearest_atoms_Å": {"O": [1.33, 3.03, 3.21], "Y": [2.44, 2.57, 2.62], "F": [2.71, 3.02, 3.16]}, "guest_off_its_site_Å": 1.1, "largest_move_of_a_host_atom_Å": 1.08, "the_cell's_moment_μB": 0, "highest_filled_orbital": {"eV": 0.05, "percent_on_the_guest": 29}, "lowest_empty_orbital": {"eV": 3.65, "percent_on_the_guest": 42}}, "+2": {"nearest_atoms_Å": {"O": [1.35, 2.77, 2.82], "Y": [2.44, 2.49, 2.5, 2.51], "F": [2.75, 2.78, 2.9]}, "guest_off_its_site_Å": 0.3, "largest_move_of_a_host_atom_Å": 1.13, "the_cell's_moment_μB": 2, "moment_on_the_guest_μB": 0.7, "highest_filled_orbital": {"eV": 1.99, "percent_on_the_guest": 40}, "lowest_empty_orbital": {"eV": 3.57, "percent_on_the_guest": 33}}, "+1": {"nearest_atoms_Å": {"O": [1.45, 2.88, 2.89], "Y": [2.32, 2.34, 2.45, 2.46], "F": [2.84, 2.87, 2.97]}, "guest_off_its_site_Å": 0.39, "largest_move_of_a_host_atom_Å": 0.96, "the_cell's_moment_μB": 1, "moment_on_the_guest_μB": 0.35, "highest_filled_orbital": {"eV": 2.42, "percent_on_the_guest": 36}, "lowest_empty_orbital": {"eV": 4.24, "percent_on_the_guest": 31}}, "0": {"no_atom_moved_in_this_functional": true, "nearest_atoms_Å": {"Y": [2.34, 2.37, 2.37, 2.38], "F": [2.71, 2.76, 2.8], "O": [2.79, 2.81, 2.87]}, "guest_off_its_site_Å": 0.05, "largest_move_of_a_host_atom_Å": 0.12, "the_cell's_moment_μB": 2, "moment_on_the_guest_μB": 0.78, "highest_filled_orbital": {"eV": 2.04, "percent_on_the_guest": 42}, "lowest_empty_orbital": {"eV": 3.18, "percent_on_the_guest": 36}}, "-1": {"no_atom_moved_in_this_functional": true, "nearest_atoms_Å": {"Y": [2.23, 2.3, 2.3, 2.3], "F": [2.79, 2.83, 2.85], "O": [2.84, 2.89, 2.9]}, "guest_off_its_site_Å": 0.01, "largest_move_of_a_host_atom_Å": 0.13, "the_cell's_moment_μB": 1, "moment_on_the_guest_μB": 0.37, "highest_filled_orbital": {"eV": 2.35, "percent_on_the_guest": 37}, "lowest_empty_orbital": {"eV": 3.57, "percent_on_the_guest": 33}}, "-2": {"no_atom_moved_in_this_functional": true, "nearest_atoms_Å": {"Y": [2.21, 2.21, 2.21, 2.21], "F": [2.86, 2.89, 2.89], "O": [2.89, 2.92, 2.93]}, "guest_off_its_site_Å": 0.02, "largest_move_of_a_host_atom_Å": 0.19, "the_cell's_moment_μB": 0, "highest_filled_orbital": {"eV": 2.82, "percent_on_the_guest": 36}, "lowest_empty_orbital": {"eV": 5.67, "percent_on_the_guest": 1}}}}, "HSE06": {"moments_and_shares": "Hirshfeld's and Voronoi's, in our DFT code", "nearest_atoms_of_the_replaced_atom_Å": {"Y": [2.26, 2.26, 2.26, 2.26], "F": [2.72, 2.72, 2.72], "O": [2.78, 2.78, 2.78]}, "by_charge": {"+6": {"nearest_atoms_Å": {"O": [1.29, 3.23, 3.34], "Y": [2.51, 2.65, 2.8], "F": [2.54, 2.87]}, "guest_off_its_site_Å": 1.94, "largest_move_of_a_host_atom_Å": 2.08, "the_cell's_moment_μB": 0, "highest_filled_orbital": {"eV": -0.11, "percent_on_the_guest": 0}, "lowest_empty_orbital": {"eV": 5.4, "percent_on_the_guest": 32}}, "+4": {"nearest_atoms_Å": {"O": [1.32, 3.03, 3.21], "Y": [2.43, 2.57, 2.61], "F": [2.72, 3.03, 3.14]}, "guest_off_its_site_Å": 1.09, "largest_move_of_a_host_atom_Å": 1.1, "the_cell's_moment_μB": 0, "highest_filled_orbital": {"eV": 0.15, "percent_on_the_guest": 44}, "lowest_empty_orbital": {"eV": 5.08, "percent_on_the_guest": 47}}, "+2": {"nearest_atoms_Å": {"O": [1.34, 2.77, 2.82], "Y": [2.44, 2.48, 2.51, 2.52], "F": [2.75, 2.78, 2.9]}, "guest_off_its_site_Å": 0.3, "largest_move_of_a_host_atom_Å": 1.14, "the_cell's_moment_μB": 2, "moment_on_the_guest_μB": 1.02, "highest_filled_orbital": {"eV": 2.27, "percent_on_the_guest": 55}, "lowest_empty_orbital": {"eV": 4.76, "percent_on_the_guest": 48}}, "+1": {"nearest_atoms_Å": {"O": [1.44, 2.88, 2.89], "Y": [2.31, 2.33, 2.47, 2.47], "F": [2.84, 2.88, 2.96]}, "guest_off_its_site_Å": 0.39, "largest_move_of_a_host_atom_Å": 0.95, "the_cell's_moment_μB": 1, "moment_on_the_guest_μB": 0.51, "highest_filled_orbital": {"eV": 2.77, "percent_on_the_guest": 54}, "lowest_empty_orbital": {"eV": 5.41, "percent_on_the_guest": 49}}, "-1": {"no_atom_moved_in_this_functional": true, "nearest_atoms_Å": {"Y": [2.22, 2.3, 2.3, 2.3], "F": [2.79, 2.84, 2.85], "O": [2.84, 2.88, 2.89]}, "guest_off_its_site_Å": 0.01, "largest_move_of_a_host_atom_Å": 0.13, "the_cell's_moment_μB": 1, "moment_on_the_guest_μB": 0.6, "highest_filled_orbital": {"eV": 2.65, "percent_on_the_guest": 61}, "lowest_empty_orbital": {"eV": 4.7, "percent_on_the_guest": 56}}, "-2": {"nearest_atoms_Å": {"Y": [2.19, 2.2, 2.2, 2.2], "F": [2.86, 2.9, 2.9], "O": [2.89, 2.92, 2.93]}, "guest_off_its_site_Å": 0.02, "largest_move_of_a_host_atom_Å": 0.2, "the_cell's_moment_μB": 0, "highest_filled_orbital": {"eV": 3.04, "percent_on_the_guest": 60}, "lowest_empty_orbital": {"eV": 6.79, "percent_on_the_guest": 2}}}}}, "structure": {"host": {"relaxed_in": "r²SCAN", "relaxed_by": "our DFT code", "cell": {"a": 3.796, "c": 18.899}, "sites": [["Y", "6c", 0, 0, 0.2415], ["O", "6c", 0, 0, 0.1213], ["F", "6c", 0, 0, 0.3695]], "starting_structure": "a measured one from the Crystallography Open Database"}, "defect_in_r²SCAN": {"supercell_vectors_Å": [[7.592, -6.575, 0.0], [-7.592, -2.192, 6.3], [-1.898, -7.671, -6.3]], "the_16_nearest_atoms_from_the_guest_by_charge_Å": {"+6": [["O", 1.17, -0.45, -0.23], ["O", -0.8, -0.73, 0.71], ["O", -0.47, 1.1, -0.51], ["Y", -1.4, -0.37, -2.05], ["F", 0.79, 0.7, 2.31], ["Y", 1.06, -1.7, 1.75], ["Y", -0.97, 2.06, 1.61], ["F", 0.79, 0.63, -2.65], ["O", 0.82, 3.01, 0.72], ["O", -2.9, -1.39, -0.96], ["Y", 2.87, -0.15, -1.77], ["F", 3.1, -0.21, 1.49], ["F", -0.73, -2.37, -2.4], ["O", 2.81, 1.83, -0.93], ["Y", 1.01, 3.01, -1.57], ["Y", -2.96, -1.48, 1.33]], "+4": [["O", 1.16, -0.03, 0.61], ["O", -1.07, 0.0, 0.79], ["Y", -1.92, 0.32, -1.47], ["Y", 0.19, -1.2, 2.27], ["Y", 2.18, 0.34, -1.42], ["F", 0.2, 1.35, -2.35], ["F", 0.23, 1.15, 2.78], ["O", -1.81, 2.35, -0.62], ["F", -1.5, -1.88, -2.05], ["O", 0.21, -3.0, 1.1], ["O", 2.1, 2.36, -0.57], ["F", 1.83, -1.86, -2.02], ["Y", -1.66, 2.44, 1.69], ["Y", 0.19, -3.26, -1.18], ["O", 0.16, 3.46, 1.09], ["Y", 2.04, 2.5, 1.68]], "+2": [["O", 0.9, 0.53, 0.86], ["Y", 1.91, 1.1, -1.05], ["Y", -0.42, -0.29, 2.44], ["Y", -2.17, 0.99, -0.78], ["Y", -0.19, -2.4, -0.72], ["F", -0.14, 2.06, -1.82], ["O", -2.1, 0.91, 1.57], ["F", 1.73, -1.19, -1.83], ["O", -0.24, -2.33, 1.58], ["F", -2.01, -1.2, -1.71], ["O", 3.56, -0.07, -0.1], ["O", 1.76, 3.13, -0.16], ["F", -0.03, 1.93, 3.11], ["F", 1.7, -1.06, 3.11], ["O", -2.14, 3.11, -0.22], ["O", 1.7, -3.41, -0.16]], "+1": [["O", -1.0, 0.5, 0.91], ["Y", -1.78, 1.02, -1.07], ["Y", 0.49, -0.29, 2.27], ["Y", 2.14, 0.95, -0.73], ["Y", 0.25, -2.33, -0.75], ["F", 0.25, 2.08, -1.92], ["F", -1.73, -1.24, -1.93], ["O", 0.31, -2.41, 1.55], ["O", 2.23, 0.94, 1.57], ["F", 2.07, -1.19, -1.76], ["O", -1.67, 3.13, -0.23], ["O", -3.54, -0.09, -0.21], ["F", 0.12, 1.96, 3.04], ["F", -1.63, -1.13, 3.08], ["O", -1.62, -3.41, -0.24], ["O", 2.15, 3.11, -0.21]], "0": [["Y", 0.01, -2.28, -0.54], ["Y", 2.01, 1.14, -0.53], ["Y", -2.02, 1.15, -0.51], ["Y", -0.02, 0.01, 2.38], ["F", 0.0, 2.21, -1.56], ["F", -1.95, -1.12, -1.6], ["O", -0.01, -2.17, 1.75], ["F", 1.97, -1.13, -1.63], ["O", 1.89, 1.12, 1.76], ["O", -1.94, 1.13, 1.78], ["F", -1.92, 1.11, -2.91], ["F", 0.0, -2.21, -2.92], ["F", 1.92, 1.11, -2.92], ["O", 1.89, -3.31, 0.05], ["O", -1.9, -3.31, 0.04], ["O", 3.82, 0.02, 0.05]], "-1": [["Y", -0.01, 0.02, 2.23], ["Y", 1.94, 1.12, -0.52], ["Y", -1.94, 1.12, -0.51], ["Y", 0.0, -2.24, -0.54], ["F", 0.01, 2.25, -1.65], ["F", -1.98, -1.15, -1.67], ["O", 0.0, -2.24, 1.75], ["F", 1.99, -1.15, -1.68], ["O", 1.97, 1.14, 1.77], ["O", -1.99, 1.14, 1.78], ["F", 1.91, 1.09, -2.95], ["F", -1.9, 1.1, -2.96], ["F", 0.01, -2.2, -2.96], ["O", 1.9, -3.32, 0.01], ["O", -3.83, -0.01, 0.02], ["O", -1.9, 3.32, 0.02]], "-2": [["Y", 0.0, -2.14, -0.53], ["Y", 1.85, 1.07, -0.52], ["Y", -1.86, 1.07, -0.52], ["Y", -0.01, 0.0, 2.21], ["F", 0.01, 2.32, -1.67], ["F", -2.03, -1.17, -1.69], ["O", 0.0, -2.27, 1.79], ["F", 2.04, -1.17, -1.69], ["O", 1.98, 1.15, 1.81], ["O", -2.0, 1.15, 1.81], ["F", 0.0, -2.19, -2.96], ["F", 1.9, 1.09, -2.96], ["F", -1.9, 1.1, -2.97], ["O", -1.89, 3.32, 0.03], ["O", 1.92, -3.31, 0.02], ["O", -3.83, -0.02, 0.02]]}}}, "notes": {"on all the methods": ["Charges from +6 to −2 were calculated, in a supercell of 66 atoms whose images lie 10.0 Å apart. There, at one mean-value k-point, away from Γ, VASP relaxed 139 defect structures with PBEsol, and then, with r²SCAN, the best at each charge that the defect held. A relaxation stops, often at its first step in the second functional, once it is predicted to gain under 4 meV more in the first or 8 meV in the second (16 after its first step), and that gain is counted. One that runs out of steps may have up to 50 meV left. The size correction (after Kumagai and Oba) uses a static permittivity of 11.8 to 12.6 by axis. Of the structures in PBEsol, 72 began from random distortions, at charges of +6, +4, +3, +2, +1, 0, −1 and −2, and one of these came to no usable end. Where PBEsol left other forms near the best there, the lowest few were relaxed in r²SCAN too. Last, 16 in PBEsol began from the best structure of a nearby charge. That stage found no clearly lower state that is counted. Since the first supercell's size can decide between close structures, three more of them, at a charge of +6, were relaxed in r²SCAN in a larger one too. So were two that came of relaxing a winner's structure at a nearby charge in the first supercell, at charges of +5 and +4. For the charge +6 such a structure lies 0.71 eV (11% of HSE06's gap) below the earlier choice there, and 0.27 eV above it in the first supercell. It takes that one's place in both cells. For the charge +5 such a structure lies 0.68 eV (10% of HSE06's gap) below the earlier choice there, and 0.07 eV below it in the first supercell. It began from a structure that had won at +6, and takes the earlier one's place in both cells. A structure that was replaced didn't go on to the hybrids, in which it could be the lower.", "Every value leaves out spin–orbit coupling, which in r²SCAN hardly changes the host's gap.", "The host was relaxed with its symmetry kept. On a coarser k-mesh that both codes took, VASP's gap with the supercell's PAW files differs from our DFT code's in HSE06 by −0.002 eV (+0.0%), and in DD-RSH-CAM by +0.013 eV (+0.2%).", "DD-RSH-CAM's share of exact exchange comes from the electronic permittivity in r²SCAN, and wasn't made self-consistent. Fitted to the screening in the random-phase approximation on r²SCAN's bands, its inverse range is 1.47 Å⁻¹.", "The search can still miss a lower structure. In 91 settled defects of a random sample, twelve further random starting structures at each charge that they held lowered the least energy at some Fermi level by over 0.1 eV in 11, in r²SCAN's first supercell. The median of those falls was 0.4 eV (17% of the gap), and the largest 1.9 eV. Counting unstable charges too, 27 of 424 states fell by over 0.1 eV. This record's values include no such further random structures.", "To scale any error here, 0.1 eV is 1.5% of this crystal's gap in HSE06. The tests and other runs of ours that the methods' notes cite mostly used earlier builds of the programs."], "on r²SCAN": ["Aligned by the mean electrostatic potential, HSE06's valence-band top lies 0.74 eV below r²SCAN's, and its conduction-band bottom 0.39 eV above r²SCAN's, whose gap is 5.50 eV with the supercell's settings. Unless it is said below, a deep level stays put while those edges move, so its depth changes by that edge's shift.", "With r²SCAN, VASP also relaxed the states that are stable or nearly so in a larger supercell, of 132 atoms whose images lie 12.8 Å apart, and corrected them likewise. That changed their energies by −0.48 eV at +6, −0.20 eV at +5, −0.06 eV at +4, 0.00 eV at +3, −0.07 eV at +2, −0.04 eV at +1, −0.01 eV at 0, 0.00 eV at −1 and −0.02 eV at −2. The results include those changes, while the structures and the relaxation that follows a capture are the first cell's. Any other charge takes the change of the nearest one that was repeated, or of that one's earlier structure where the larger cell chose another. Counting from the valence-band top, and with the structures that the larger cell chose, the first cell alone gave (+6/+4) at 1.75 eV; (+4/+2) at 2.65 eV; (+2/+1) at 3.20 eV; (+1/0) at 3.41 eV; (0/−1) at 3.55 eV; (−1/−2) at 4.31 eV. A still larger cell might move (+6/+4) by up to as much again, either way.", "The level (+6/+4) takes more than one electron at once (negative U), and there the charge +5 lies 0.50 eV higher. The level (+4/+2) takes more than one electron at once (negative U), and there the charge +3 lies 0.17 eV higher.", "At a charge of −2, it has 4 Y at 2.21 Å and 3 F at 2.86 to 2.89 Å, where O had 4 Y at 2.26 Å and 3 F at 2.72 Å. At a charge of −1, with one unpaired electron and 82% of the atoms' spin on one C and one Y, it has 4 Y at 2.23 to 2.30 Å and 3 F at 2.79 to 2.85 Å, where O had 4 Y at 2.26 Å and 3 F at 2.72 Å. At a charge of 0, with two unpaired electrons and 58% of the atoms' spin on one C, it has 4 Y at 2.34 to 2.38 Å, 3 F at 2.71 to 2.80 Å and 2 O at 2.80 Å, where O had 4 Y at 2.26 Å, 3 F at 2.72 Å and 2 O at 2.78 Å. At a charge of +1, with one unpaired electron and 64% of the atoms' spin on one C and one O, it has 1 O at 1.45 Å, 4 Y at 2.32 to 2.46 Å and 2 F at 2.84 to 2.87 Å, where O had 4 Y at 2.26 Å and 3 F at 2.72 Å (of which 1 F is now 2.97 Å away), and lies 0.4 Å off the site, and one O atom has moved 1.0 Å towards the defect's site. At a charge of +2, with two unpaired electrons and 51% of the atoms' spin on one C, it has 1 O at 1.35 Å, 1 Y at 2.44 Å and 3 F at 2.75 to 2.90 Å, where O had 4 Y at 2.26 Å and 3 F at 2.72 Å (of which 3 Y are now 2.50 Å away), and lies 0.3 Å off the site, and one O atom has moved 1.1 Å towards the defect's site.", "At a charge of +2 the defect can capture an electron from the conduction-band bottom, which frees 3.41 eV. The atoms then move, by 2.6 amu^½ Å in mass-weighted distance, and give 1.35 eV to phonons, so the emission peaks at 2.05 eV. Of that relaxation, 0.48 eV is the correction for the cell's size, mostly for the ions' polarisation beyond it. The motion and its forces are only those within the cell. By the forces that set off that motion, the phonons' mean energy is 67 meV, and so the Huang–Rhys factor is 20. That makes the band 0.71 eV wide at half its height in the cold, and 0.77 eV at 300 K. The two states' parabolas cross 0.78 eV up, which is the classical barrier to capture without light. Any error in HSE06's gap passes into these energies. Stiff modes rule the phonons' mean energy, so the Huang–Rhys factor is a lower bound. The electron is taken from its band's edge, though by this method it first traps itself in this crystal, by perhaps 0.66 eV, which would lower the zero-phonon line by as much. In our tests of an earlier version of this method in GaN, emission peaks were 0.15 to 0.9 eV too low, or 4 to 26% of its gap.", "At a charge of +6 at least one starting structure didn't settle, or moved atoms too far out for this cell, and is left out. At a charge of +6 the correction for the cell's size is 5.4 eV. It takes the charge as a point, and hasn't been tested here at so high a charge, so what rests on that state is less sure than usual.", "F₂ and O₂ are taken as no richer than at 1000 K and 1 bar, and all else is at 0 K. With the Fermi level less than 2.02 eV above the valence-band top, or less than 0.77 eV below the conduction-band bottom, its energy is below zero, so it would form until it had pushed the Fermi level back.", "The size correction reaches 5.4 eV in the first supercell, so the energy at a charge of +6, +5 and +4 is less sure. The charges +1 and 0 are stable by 0.10 eV at most, which is within this method's error, so they may not all be stable. Its structure at a charge of +6 and +4 isn't described here, and may differ by bonds that are broken or made. HSE06 often makes so wide a gap too narrow, by a few tenths of an eV or, in the widest, by over 2 eV, so levels may lie further from one edge or both than is given, and one just inside the true gap may be missed. The edges' error also passes into the formation energies of charged states, and of those with a shallow or localised carrier.", "The chemical potentials rest on energies at 0 K in r²SCAN, by our DFT code, of the elements, the host and any competing phases, each relaxed within its symmetry and searched for lower magnetic states in small cells. Those phases were picked from lists of known and predicted crystals by earlier calculations and learned potentials' estimates, so one may have been missed. Unmeasured cells that seem to be only the host with a little of the guest weren't counted.", "The potentials depend on a compound of which our lists have no measured structure. If it isn't really so stable, the defect would usually cost less.", "Only the nearest neighbours are listed, so longer bonds may be left out."], "on HSE06": ["Our DFT code then relaxed the perfect cell and nine of the defect's structures in HSE06, on the same lattice. The perfect cell's atoms moved by up to 0.01 Å, which gained 0.02 eV, and the defect's structures were given the same moves beforehand. The valence-band top and the gap of 6.64 eV are HSE06's by our DFT code for the crystal's own cell, whose atoms were relaxed likewise, but on a k-mesh and with its symmetry kept. That hardly changed the gap.", "At each structure's end our DFT code searched for a lower electronic state, with the net spin free. The atoms were held in that search, so it can miss a state that is lower only once they have moved. For the states that count it found none more than 0.03 eV lower.", "With r²SCAN, VASP also relaxed the states that are stable or nearly so in a larger supercell, of 132 atoms whose images lie 12.8 Å apart, and corrected them likewise. That changed their energies by −0.48 eV at +6, −0.20 eV at +5, −0.06 eV at +4, 0.00 eV at +3, −0.07 eV at +2, −0.04 eV at +1, −0.01 eV at 0, 0.00 eV at −1 and −0.02 eV at −2. HSE06 wasn't run in that cell, and its energies at those charges are given the same changes. A still larger cell might move a level by up to as much again, either way. Any other charge takes the change of the nearest one that was repeated, or of that one's earlier structure where the larger cell chose another.", "As the Fermi level rises through the gap, the defect's charge goes from +6 to +4, then +2, then +1, then −1, then −2. (+6/+4) lies 2.24 eV above the valence-band top and 4.40 eV below the conduction-band bottom. It takes more than one electron at once (negative U), and there the charge +5 lies 0.52 eV higher. (+4/+2) lies 2.91 eV above the valence-band top and 3.73 eV below the conduction-band bottom. It takes more than one electron at once (negative U), and there the charge +3 lies 0.14 eV higher. (+2/+1) lies 3.33 eV above the valence-band top and 3.31 eV below the conduction-band bottom. (+1/−1) lies 3.68 eV above the valence-band top and 2.96 eV below the conduction-band bottom. It takes more than one electron at once, but there the charge 0 lies 0.08 eV higher, so near that a negative U isn't shown. (−1/−2) lies 4.27 eV above the valence-band top and 2.37 eV below the conduction-band bottom.", "Counting from the valence-band top, the study from r²SCAN's energies, in the same gap, has (+6/+4) at 1.96 eV; (+4/+2) at 2.65 eV; (+2/+1) at 3.23 eV; (+1/0) at 3.44 eV; (0/−1) at 3.56 eV; (−1/−2) at 4.29 eV.", "At a charge of −2, it has 4 Y at 2.20 Å and 3 F at 2.86 to 2.90 Å, where O had 4 Y at 2.26 Å and 3 F at 2.72 Å. At a charge of −1, with one unpaired electron and 60% of the atoms' spin on one C, it has 4 Y at 2.22 to 2.30 Å and 3 F at 2.79 to 2.85 Å, where O had 4 Y at 2.26 Å and 3 F at 2.72 Å. At a charge of +1, with one unpaired electron and 51% of the atoms' spin on one C, it has 1 O at 1.44 Å, 2 Y at 2.32 Å and 2 F at 2.84 to 2.88 Å, where O had 4 Y at 2.26 Å and 3 F at 2.72 Å (of which 2 Y are now 2.47 Å away and 1 F is now 2.96 Å away), and lies 0.4 Å off the site, and one O atom has moved 1.0 Å towards the defect's site. At a charge of +2, with two unpaired electrons and 51% of the atoms' spin on one C, it has 1 O at 1.34 Å, 1 Y at 2.44 Å and 3 F at 2.75 to 2.90 Å, where O had 4 Y at 2.26 Å and 3 F at 2.72 Å (of which 3 Y are now 2.48 to 2.52 Å away), and lies 0.3 Å off the site, and one O atom has moved 1.1 Å towards the defect's site.", "The defect's own relaxation in HSE06 gained 0.07 eV at +6, 0.04 eV at +5, 0.04 eV at +4, 0.03 eV at +3, 0.02 eV at +2, 0.01 eV at +1, 0.01 eV at 0, 0.00 eV at −1 and 0.00 eV at −2.", "At a charge of +1 the defect can capture a hole from the valence-band top, which frees 3.33 eV. The atoms then move, by 2.5 amu^½ Å in mass-weighted distance, and give 1.38 eV to phonons, so the emission peaks at 1.94 eV. Of that relaxation, 0.47 eV is the correction for the cell's size, mostly for the ions' polarisation beyond it. The motion and its forces are only those within the cell. By the forces that set off that motion, the phonons' mean energy is 72 meV, and so the Huang–Rhys factor is 19. That makes the band 0.74 eV wide at half its height in the cold, and 0.79 eV at 300 K. The two states' parabolas cross 0.68 eV up, which is the classical barrier to capture without light. Any error in HSE06's gap passes into these energies. Stiff modes rule the phonons' mean energy, so the Huang–Rhys factor is a lower bound. This hybrid's light, as it's calculated here, wasn't checked against measurement.", "At a charge of +6 at least one starting structure didn't settle, or moved atoms too far out for this cell, and is left out. At a charge of +6 the correction for the cell's size is 5.3 eV. It takes the charge as a point, and hasn't been tested here at so high a charge, so what rests on that state is less sure than usual.", "HSE06 often makes so wide a gap too narrow, by a few tenths of an eV or, in the widest, by over 2 eV, so levels may lie further from one edge or both than is given, and one just inside the true gap may be missed.", "The search can miss holes that are trapped on separate anions, and the hybrid was given a further start for them only where its notes say so, on one choice of atoms. So a state with several holes may lie lower than any here, by some tenths of an eV or more, which would move or add levels on the valence band's side.", "Only the nearest neighbours are listed, so longer bonds may be left out."], "on DD-RSH-CAM": ["Our DFT code then relaxed the perfect cell and nine of the defect's structures in DD-RSH-CAM, on the same lattice. The perfect cell's atoms moved by up to 0.01 Å, which gained 0.02 eV, and the defect's structures were given the same moves beforehand. The valence-band top and the gap of 8.52 eV are DD-RSH-CAM's by our DFT code for the crystal's own cell, whose atoms were relaxed likewise, but on a k-mesh and with its symmetry kept. That hardly changed the gap. DD-RSH-CAM's share of exact exchange falls from 100% at short range to 31% at long range, which is the inverse of the crystal's electronic permittivity, and is half way between at 0.3 Å.", "At each structure's end our DFT code searched for a lower electronic state, with the net spin free. The atoms were held in that search, so it can miss a state that is lower only once they have moved. For the states that count it found none more than 0.03 eV lower.", "With r²SCAN, VASP also relaxed the states that are stable or nearly so in a larger supercell, of 132 atoms whose images lie 12.8 Å apart, and corrected them likewise. That changed their energies by −0.48 eV at +6, −0.20 eV at +5, −0.06 eV at +4, 0.00 eV at +3, −0.07 eV at +2, −0.04 eV at +1, −0.01 eV at 0, 0.00 eV at −1 and −0.02 eV at −2. DD-RSH-CAM wasn't run in that cell, and its energies at those charges are given the same changes. A still larger cell might move a level by up to as much again, either way. Any other charge takes the change of the nearest one that was repeated, or of that one's earlier structure where the larger cell chose another.", "Its levels in DD-RSH-CAM aren't settled, since not every run finished soundly.", "Counting from the valence-band top, the study from r²SCAN's energies, in HSE06's gap of 6.6 eV, has (+6/+4) at 1.96 eV; (+4/+2) at 2.65 eV; (+2/+1) at 3.23 eV; (+1/0) at 3.44 eV; (0/−1) at 3.56 eV; (−1/−2) at 4.29 eV. That puts (+6/+4) 4.67 eV, (+4/+2) 3.99 eV, (+2/+1) 3.41 eV, (+1/0) 3.20 eV, (0/−1) 3.08 eV and (−1/−2) 2.35 eV below HSE06's conduction-band bottom.", "These further numbers aren't settled. A state at a charge of +6 isn't counted, since in the hybrid even the atoms far from the defect moved a long way. If it is counted, then by DD-RSH-CAM's own states, at +6, +5, +4, +3, +2, +1, 0, −1 and −2, (+6/+4) lies 3.72 eV above the valence-band top, (+4/+2) lies 4.18 eV above the valence-band top, (+2/+1) lies 3.84 eV below the conduction-band bottom, (+1/−1) lies 3.58 eV below the conduction-band bottom and (−1/−2) lies 2.93 eV below the conduction-band bottom."]}, "run_times": ["HSE06 single point, with a search for lower states, in our DFT code, 2 runs (66 atoms): 251 to 364 s each on 8 vCPUs (AMD EPYC).", "HSE06 relaxation, with a search for lower states, in our DFT code, 11 runs (66 atoms): 174 to 1,695 s each on 8 vCPUs (AMD EPYC, Intel Xeon).", "HSE06 band edges of the host in our DFT code (6 atoms): 12 s on 16 vCPUs (AMD EPYC).", "HSE06 relaxation of the host's own cell in our DFT code (6 atoms): 43 s on 8 vCPUs (AMD EPYC).", "HSE06 band edges of the host in our DFT code (6 atoms): 22 s on 8 vCPUs (AMD EPYC).", "DD-RSH-CAM single point, with a search for lower states, in our DFT code (66 atoms): 415 s on 8 vCPUs (AMD EPYC).", "DD-RSH-CAM relaxation, with a search for lower states, in our DFT code, 10 runs (66 atoms): 368 to 3,610 s each on 8 vCPUs (AMD EPYC, Intel Xeon).", "DD-RSH-CAM band edges of the host in our DFT code (6 atoms): 27 s on 16 vCPUs (AMD EPYC).", "DD-RSH-CAM relaxation of the host's own cell in our DFT code (6 atoms): 59 s on 8 vCPUs (AMD EPYC).", "DD-RSH-CAM band edges of the host in our DFT code (6 atoms): 104 s on 8 vCPUs (Intel Xeon).", "HSE06 single point of a reference in our DFT code, 2 runs (2 to 4 atoms): 10 to 24 s each on 8 vCPUs (AMD EPYC).", "r²SCAN single point, with a search for lower states, in our DFT code, 8 runs (66 atoms): 31 to 150 s each on 8 vCPUs (AMD EPYC, Intel Xeon).", "r²SCAN single point of a reference in our DFT code, 2 runs (2 to 4 atoms): 4 to 12 s each on 8 vCPUs (AMD EPYC).", "G₀W₀ of the host in our DFT code (6 atoms): 42 s on 16 vCPUs (AMD EPYC).", "G₀W₀ of a doped supercell in our DFT code, 3 runs (66 atoms): 163 to 274 s each on 16 vCPUs (Intel Xeon)."]}